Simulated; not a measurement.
{"formula": "Ho3Ni6Ga2", "space_group": "Im-3m", "property": "optical response and colour of a metal", "method": {"name": "r²SCAN", "program": "our DFT code", "known_error": "In our tests on 21 metals, its reflectance near 633 nm missed the measured one by 4 percentage points in the median, but by 19 to 28 in copper, TiN and AuAl₂, and in an earlier test by 38 in VN."}, "notes": ["The spectrum is that of independent particles, without local fields or spin–orbit coupling. The free electrons' damping isn't calculated, but taken as 0.1 eV. The transitions between bands are smeared by 0.1 eV, and their lifetimes, which would smooth peaks and dips, are left out.", "A reflectance is a flat surface's at normal incidence, and the colour is that of its mirror reflection in daylight. They and ε are means over polarisations. The film is free-standing and has that mean ε, and the sunlight is AM1.5G. The sphere is far smaller than the wavelength, and a value for a range is a mean over photon energy.", "The 4f electrons of Ho are held in the core, so every transition from or to them is missing.", "The lowest plasmon is taken as the first energy at which ε₁ rises through zero with an ε₂ under 2, or under 5 if that zero is sharp. The strongest peak of energy loss can lie far higher. Over 8 eV ε₁ often grazes zero, so the plasmon can be many eV wide, and another zero could have counted. Its energy hasn't been tested against measurement.", "The remaining notes are on the crystal's structure and ground state.", "Ho is calculated as trivalent, with its 4f electrons held in the core, so their moment and levels are left out. Its PAW file is pslibrary's, regenerated with an added f projector that was set by agreement with VASP."], "structure": {"cell": {"a": 8.793}, "sites": [["Ho", "12e", 0.2931, 0, 0], ["Ni", "24h", 0, 0.336, 0.336], ["Ga", "8c", 0.25, 0.25, 0.25]], "relaxed_in": "r²SCAN", "starting_structure": "a calculated one from the Materials Project"}, "values": {"unscreened_plasma_energy_of_free_electrons_eV": 2.23, "lowest_plasmon_eV": 14.64, "interband_onset_eV": null, "reflectance_percent": {"450 nm": 52, "550 nm": 66, "633 nm": 70, "650 nm": 70}, "permittivity_at_633_nm": {"ε1": -15, "ε2": 28}, "interband_ε2": {"0.5 eV": 94, "0.75 eV": 66, "1 eV": 35, "1.25 eV": 26, "1.5 eV": 28, "2 eV": 26, "3 eV": 10, "5 eV": 6.5}, "plasmonic_quality_−ε1/ε2_at_633_nm": 0.53, "colour_CIELAB": {"L*": 85, "a*": -2, "b*": 12, "C*": 12}, "sunlight_absorbed_by_an_opaque_piece_percent": 38, "daylight_through_a_10_nm_film_percent": 21, "absorption_of_a_small_sphere_in_water_um2_per_um3": {"400 to 700 nm": 18, "700 to 1350 nm": 4.2}, "mean_interband_ε2_from_800_to_2500_nm": 46}, "ground_state": {"method": "r²SCAN", "program": "our DFT code", "energy_above_hull_meV_per_atom": 0, "magnetic_order_without_4f_moments": "none"}, "notes_on_the_results": {"notes": ["The mean ε₁ first rises through zero at 0.31 eV, but with an ε₂ of 96 that is too damped to count as a plasmon. The lowest zero that is sharp, or has little loss, is the plasmon at 14.64 eV.", "Up to 8 eV, the mean ε₂ of the transitions between bands has local peaks of 47 at 1.8 eV, 7.3 at 5.2 eV and 4.8 at 6.8 eV. It is already over 1 at 0.3 eV, the lowest energy that is looked at, so no onset is given. A clear window, in which it stays under 1 just above the plasmon, is looked for only where the plasmon lies under 5 eV.", "Between 0.5 and 5 eV, a small sphere of it in water absorbs with its most prominent peak at 4.65 eV, where its cross-section for each volume is 81 μm² per μm³ and ε is −1.8 + 5.7i. The sphere's plasmon needs ε₁ near −3.5 and a small ε₂."]}, "run_times": {"this_property": ["Our DFT code, r²SCAN single point with independent-particle optics (22 atoms, 6×6×6 k-mesh, 361 bands, k·p interpolation between the k-points): 3.2 min on 4 vCPUs (AMD EPYC)."]}}